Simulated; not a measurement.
{"formula": "YPdAl2", "space_group": "Cmcm", "property": "orbital make-up of the electronic states", "method": {"name": "r²SCAN, with Löwdin's projections of the states", "program": "our DFT code", "known_error": "In our tests on 61 crystals, our DFT code and VASP agreed within 0.05 eV on a centre and 1 point on a share nine times in ten, but another choice of orbitals often changes a share by 10 to 60% of itself, and typically moves a centre by 0.1 eV, or by 0.3 for an early metal's d and 0.7 for a metal's p."}, "notes": ["Our DFT code projects the states on free atoms' orbitals, made orthogonal by Löwdin's method, and our own script averages over energy, so counts and shares are approximate.", "A shell's centre is the mean energy of the middle 80% of its filled states, over all its element's atoms, and its marks are the means around their 10% and 90% points. Its count includes its share of the bonds, so a formally empty shell has one too.", "Energies are from the Fermi level, and states are counted down to −12 eV, or −17 for Y 4d and Al 3p. A shell may have gaps between its marks, so its centre is a mean and needn't be a level. Weight in a distant band can pull a mark far out, and the centre too.", "Densities of states are of both spins, and are converged to about 5%, except beside narrow peaks and in dips. Those at the Fermi level are averaged over about 0.1 eV, so beside a steep edge they take in its tail.", "The rest of the states lies in shells that aren't named, such as most elements' outer s, or in no orbital, as between the atoms. Most metals' empty p shells aren't projected on, so their neighbours' counts and shares take in part of that weight.", "The d shell of Y is wide enough to take in part of the neighbours' states, so its weight in the filled states and at the Fermi level can be too high."], "structure": {"cell": {"a": 4.269, "b": 10.306, "c": 6.917}, "sites": [["Y", "4c", 0, 0.0691, 0.25], ["Pd", "4c", 0, 0.7889, 0.25], ["Al", "8f", 0, 0.3536, 0.0539]], "relaxed_in": "r²SCAN", "starting_structure": "a calculated one from the Alexandria database"}, "values": {"filled_shells": {"Y 4d": {"electrons_per_atom": 2.1, "centre_eV": -2.22, "lower_mark_eV": -5.8, "upper_mark_eV": -0.2}, "Pd 4d": {"electrons_per_atom": 9.3, "centre_eV": -3.93, "lower_mark_eV": -5.1, "upper_mark_eV": -2.5}, "Al 3p": {"electrons_per_atom": 2.2, "centre_eV": -2.72, "lower_mark_eV": -6.2, "upper_mark_eV": -0.4}}, "states_at_the_fermi_level_per_eV_per_atom": 0.41, "mean_states_per_eV_per_atom_in_ranges_from_the_fermi_level": {"−1.5 to 0 eV": 0.56, "−0.3 to 0 eV": 0.59, "0 to 0.3 eV": 0.3, "0 to 1.5 eV": 0.42}, "shares_at_the_fermi_level_percent": {"Y 4d": 45, "Al 3p": 37, "Pd 4d": 7, "the rest": 11}, "states_at_the_fermi_level_per_eV_per_atom_of_its_element": {"Y 4d": 0.74, "Pd 4d": 0.12, "Al 3p": 0.31}}, "ground_state": {"method": "r²SCAN", "program": "our DFT code", "energy_above_hull_meV_per_atom": 0, "magnetic_order": "none"}, "notes_on_the_results": {"notes": ["Within 1.5 eV of the Fermi level the density of states, per eV and atom and averaged over about 0.1 eV, is highest (0.94) at +1.30 eV. Within 1.5 eV of the Fermi level it is lowest (0.19) at +0.65 eV."]}, "run_times": {"this_property": ["Our DFT code, r²SCAN single point with density of states (8 atoms, 405 k-points, 2,890-point k-mesh for the density of states): 16 s on 16 vCPUs (AMD EPYC)."]}}